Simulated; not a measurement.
{"formula": "C6H5OF", "space_group": "P2_1", "property": "refractive index and optical absorption", "method": {"name": "r²SCAN+rVV10 by independent particles, moved to HSE06's gap, without excitons, local fields, phonons or spin–orbit coupling", "program": "dft", "known_error": "In our tests on three crystals of molecules or rare-gas atoms the refractive index was 6 to 9% too high, partly because their relaxed cells are denser than the measured ones."}, "notes": ["Local fields, which are strong in a molecule or a molecular ion, would lower the index most along its bonds, and can halve the birefringence, though they hardly changed a carbonate's.", "The onsets rest on HSE06's gap, which is too narrow in such crystals, and leave out excitons, which lower a real edge and so take back much of that error, or reverse it. In our two tests, that gap lay 0.3 and 0.4 eV above the measured edge of absorption.", "Coordinates of k are in the reciprocal axes of the conventional cell.", "The remaining notes are on the crystal's structure and ground state.", "In a crystal of molecules, the gap in r²SCAN+rVV10 was typically 35 to 45% narrower than by G₀W₀ in our tests."], "values": {"refractive_index_at_long_wavelengths": 1.75, "electronic_permittivity": 3.05, "refractive_index_at_589_nm": 1.79, "refractive_index_at_589_nm_by_polarisation": {"at 24° from c": 1.64, "along b": 1.76, "at 41° from a": 1.95}, "birefringence_at_long_wavelengths": 0.276, "birefringence_at_589_nm": 0.305, "abbe_number": 25, "onset_of_direct_absorption_at_1_per_μm_eV": 4.98, "onset_above_band_gap_eV": 0.04, "onset_of_direct_absorption_at_10_per_μm_eV": 5.02, "direct_absorption_at_589_nm_per_μm": 0, "efficiency_of_an_ideal_solar_cell_0.5_μm_thick_by_direct_absorption_percent": 0.0}, "structure": {"cell": {"a": 5.565, "b": 4.995, "c": 8.952, "beta": 106.48}, "sites": [["C", "2a", 0.0375, 0, 0.3484], ["C", "2a", 0.0994, 0.8705, 0.8939], ["C", "2a", 0.1387, 0.3817, 0.2102], ["C", "2a", 0.197, 0.4969, 0.7587], ["C", "2a", 0.2061, 0.1958, 0.3308], ["C", "2a", 0.2717, 0.6773, 0.8801], ["H", "2a", 0.0859, 0.8555, 0.4426], ["H", "2a", 0.1493, 1.0133, 0.9889], ["H", "2a", 0.2735, 0.5303, 0.1981], ["H", "2a", 0.4573, 0.666, 0.9609], ["H", "2a", 0.4801, 0.0471, 0.4918], ["O", "2a", 0.4408, 0.2135, 0.4315], ["F", "2a", 0.361, 0.3063, 0.7434]], "relaxed_in": "r²SCAN+rVV10", "starting_structure": "a measured one from the Crystallography Open Database"}, "ground_state": {"method": "r²SCAN+rVV10", "program": "dft", "energy_above_hull_meV_per_atom": 235, "magnetic_order": "none"}, "notes_on_the_results": {"notes": ["Every transition is moved up by 0.85 eV, which makes the least direct gap 4.98 eV, as in HSE06. The band gap in HSE06 is 4.93 eV, and without phonons nothing is absorbed between the two.", "The transition across r²SCAN+rVV10's least direct gap, at a point near k = (0.32, 0, −0.25), is weak: its Kane energy 2|p|²/m is 0.78 eV, as a mean over polarisations. The first transition at that point whose mean Kane energy is 1 eV or more lies 0.87 eV higher. But absorption is strong just above that gap, so the transition across the least direct gap doesn't describe the edge.", "Some polarisation reaches 1 per μm at 4.98 eV, and at 5.07 eV all of them do, a spread of 0.09 eV. The first polarisation lies along b and the last along c, 90° apart.", "Up to 12 eV, the mean ε₂, smoothed by 0.1 eV, has peaks of 7.3 at 6.0 eV and 0.83 at 8.1 eV.", "The remaining notes are on the crystal's structure and ground state.", "Its volume ends 6% smaller than in the measured structure from which it began. The calculation leaves out thermal and zero-point expansion."]}, "run_times": {"this_property": ["HSE06 single point with band energies (26 atoms, 24 k-points, bands at 6 k-points): 17 s on 16 vCPUs (AMD EPYC).", "r²SCAN+rVV10 single point with independent-particle optics (26 atoms, 72 k-points, 36-point k-mesh for the optics, 103 bands, k·p interpolation between the k-points): 20 s on 16 vCPUs (AMD EPYC).", "r²SCAN+rVV10 single point with independent-particle optics (26 atoms, 72 k-points, 1 k-point for the optics, 39 empty bands): 14 s on 16 vCPUs (AMD EPYC).", "Together these used 14 vCPU-minutes."]}}